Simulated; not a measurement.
{"formula": "PaCu5", "space_group": "F-43m", "property": "refractive index and optical absorption", "method": {"name": "r²SCAN by independent particles, moved to HSE06's gap, without excitons, local fields, phonons or spin–orbit coupling", "program": "dft", "known_error": "In our tests on 54 crystals with direct gaps over 1.2 eV, it missed the refractive index measured below the gap by 3% on average, while Abbe numbers were about a quarter too high, and absorption near the edge was often only half the measured."}, "notes": ["If p, d or f levels of Pa form a band edge, spin–orbit coupling mixes them, which can brighten a weak or forbidden transition, though not one that parity forbids. r²SCAN misplaces the f levels of Pa, so the transitions from or to them are unreliable.", "The onsets share the error of HSE06's gap. In our three tests on gaps that end in an empty f level, HSE06 without spin–orbit coupling lay 0 to 1.1 eV above the measured optical gap.", "The remaining notes are on the crystal's structure and ground state.", "Few compounds of Pa have been made, so a missing competing phase is likelier than usual.", "In an intermetallic compound, boride, carbide or silicide of a transition metal, the gap in r²SCAN can be too wide as well as too narrow."], "caution": "Some of these results are doubtful; see the notes after them.", "values": {"refractive_index_at_long_wavelengths": 5.95, "electronic_permittivity": 35.4, "refractive_index_at_589_nm": 4.23, "abbe_number": null, "onset_of_direct_absorption_at_1_per_μm_eV": 0.82, "onset_above_band_gap_eV": 0.46, "onset_of_direct_absorption_at_10_per_μm_eV": 0.99, "direct_absorption_at_589_nm_per_μm": 61, "efficiency_of_an_ideal_solar_cell_0.5_μm_thick_by_direct_absorption_percent": 5.9}, "structure": {"cell": {"a": 6.983}, "sites": [["Pa", "4a", 0, 0, 0], ["Cu", "4c", 0.25, 0.25, 0.25], ["Cu", "16e", 0.6233, 0.6233, 0.6233]], "relaxed_in": "r²SCAN", "starting_structure": "a calculated one from the Alexandria database"}, "ground_state": {"method": "r²SCAN", "program": "dft", "energy_above_hull_meV_per_atom": 0, "magnetic_order": "none"}, "notes_on_the_results": {"notes": ["Every transition is moved up by 0.29 eV, which makes the least direct gap 0.82 eV, as in HSE06. The band gap in HSE06 is 0.36 eV, and without phonons nothing is absorbed between the two.", "The transition across r²SCAN's least direct gap, at W, is weak: its Kane energy 2|p|²/m is 0.11 eV, as a mean over polarisations. The first transition at that point whose mean Kane energy is 1 eV or more lies 1.26 eV higher.", "Up to 8 eV, the mean ε₂, smoothed by 0.1 eV, has peaks of 54 at 1.2 eV and 16 at 3.8 eV.", "Light of 589 nm lies above the direct gap, so the index there is the real part of a complex one, which we haven't tested and which can change fast with the wavelength. The index rises by 0.3153 from 656 to 486 nm, for an Abbe number of 10.3, which doesn't count, since the crystal absorbs at or near those wavelengths.", "Sunlight (AM1.5G) offers 67.4 mA/cm² above the band gap of 0.36 eV, of which a film 500 nm thick on a mirror, with no reflection at its front, absorbs 53.0 by direct transitions. With only the radiative loss of a perfect absorber with that gap, a film's efficiency would be 5.9%.", "Spin–orbit coupling, which is left out, narrows the least direct gap by 0.21 eV, and may move the onsets by as much. A solar cell's efficiency could be far from this one."]}, "run_times": {"this_property": ["HSE06 single point with band energies (6 atoms, 6×6×6 k-mesh, bands at 1 k-point): 34 s on 16 vCPUs (Intel Xeon).", "r²SCAN single point with independent-particle optics (6 atoms, 7×7×7 k-mesh, 85 bands, k·p interpolation between the k-points): 29 s on 4 vCPUs (Intel Xeon).", "r²SCAN single point with independent-particle optics (6 atoms, 7×7×7 k-mesh, 1 k-point for the optics, 21 empty bands): 13 s on 4 vCPUs (Intel Xeon).", "Together these used 12 vCPU-minutes."]}}